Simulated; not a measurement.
{"formula": "CuPO4", "space_group": "Pnma", "property": "band gap under pressure", "method": {"name": "r²SCAN, from cells of slightly less and more volume with the shape and atoms relaxed, at 0 K", "program": "dft", "known_error": "In our tests of r²SCAN on nine mostly stiff crystals without moments, the gap's dE/d ln V was on average 1.0 eV from the measured one and its dE/dP 7 meV per GPa, though a soft crystal's error per GPa can be many times that."}, "caution": "Some of these results are doubtful; see the notes after them.", "values": {"gap_slope_with_pressure_meV_per_GPa": -5.8, "gap_slope_with_log_volume_eV": 0.16, "least_direct_gap_slope_with_log_volume_eV": 0.11, "hydrostatic_bulk_modulus_GPa": 27.8}, "structure": {"cell": {"a": 9.815, "b": 5.933, "c": 5.326}, "sites": [["Cu", "4c", 0.1864, 0.25, 0.1256], ["P", "4c", 0.3853, 0.25, 0.5416], ["O", "4c", 0.0406, 0.25, 0.9194], ["O", "4c", 0.3591, 0.25, 0.258], ["O", "8d", 0.1811, 0.5527, 0.1849]], "relaxed_in": "r²SCAN", "starting_structure": "a calculated one from the Materials Project"}, "ground_state": {"method": "r²SCAN", "program": "dft", "energy_above_hull_meV_per_atom": 96, "band_gap_eV": 0.1, "magnetic_order": "none"}, "notes_on_the_results": {"notes": ["With 1% less and more volume (steps of 0.01 in ln V), and the shape and atoms relaxed, the pressure changes by +0.29 and −0.27 GPa, which is a bulk modulus of 27.8 GPa. Each 1% of volume changes a by 0.06%, b by 0.07% and c by 0.88%.", "The r²SCAN gap changes by −2 meV when squeezed and by +1 meV when stretched, so dE/d ln V is 0.16 eV and dE/dP is −5.8 meV per GPa.", "The least direct gap changes by −1 meV when squeezed and by +1 meV when stretched, so its dE/d ln V is 0.11 eV and its dE/dP is −4.0 meV per GPa.", "In this method a strain lowers the structure's energy, so it is mechanically unstable, and these results are for it with its symmetry kept.", "A slope of under 1 eV in the volume is within the method's error, so even its sign is unsure.", "The remaining notes are on the crystal's structure and ground state.", "Another structure of this formula, one built by analogy with a form of AuPO₄, in space group C2/c, lies 22 meV per atom below the crystal.", "In r²SCAN, a gap as narrow as this crystal's is often half the real one, or less."]}, "run_times": {"this_property": ["r²SCAN relaxation in a fixed cell, 8 runs (24 atoms, 120 k-points): from 10 s (1 step) to 22 s (4 steps) on 16 vCPUs (AMD EPYC), summing to 2.1 min.", "r²SCAN single point with band energies, 3 runs (24 atoms, 72 k-points): from 17 s (bands at 108 k-points) to 18 s (bands at 107 k-points) on 16 vCPUs (AMD EPYC), summing to 52 s.", "Together these used 48 vCPU-minutes."]}}